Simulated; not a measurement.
{"formula": "BiAuSeS", "space_group": "R3m", "property": "large polarons", "method": {"name": "r²SCAN+rVV10, by Fröhlich's model and Feynman's solution of it, from the band masses, the Born charges and the vibrations at Γ, with the response to a field in r²SCAN", "program": "dft", "known_error": "In our tests on six simple semiconductors and halides, the electrons' coupling lay within 20% of the value that follows from measurements in five (listed by Devreese, arXiv:cond-mat/0004497) and was half of it in CuCl (whose measured phonon we took from memory), and holes, edges of d or f bands and compounds of Pb, Bi or Po weren't tested."}, "notes": ["Spin–orbit coupling is left out. Where an edge is made of the levels of Bi or Au or Se, other than s levels, it can change that carrier's mass severalfold, and the other values change with the mass.", "Masses are in electron masses, at the polar phonons' energy from each band edge, and α is the Fröhlich coupling. The model leaves out short-range forces, which can trap a carrier whatever its α.", "Here k is in the reciprocal vectors of the cell that is given.", "The remaining notes are on the crystal's structure and ground state.", "Without spin–orbit coupling, the gap in r²SCAN+rVV10 of a compound of Pb, Bi or Po can be far wider than the real one, as it is in PbTe and Bi₂Te₃.", "With spin–orbit coupling a gap in r²SCAN+rVV10 is usually too narrow, so it needn't be nearer the real one than the gap without."], "caution": "Some of these results are doubtful; see the notes after them.", "values": {"electron_frohlich_coupling": null, "electron_polaron_binding_meV": null, "electron_polaron_mass_m_e": null, "hole_frohlich_coupling": null, "hole_polaron_binding_meV": null, "hole_polaron_mass_m_e": null, "mean_longitudinal_polar_phonon_meV": null}, "structure": {"cell": {"a": 4.242, "c": 22.924}, "sites": [["Bi", "3a", 0, 0, 0], ["Au", "3a", 0, 0, 0.4933], ["Se", "3a", 0, 0, 0.5974], ["S", "3a", 0, 0, 0.3946]], "relaxed_in": "r²SCAN+rVV10", "starting_structure": "a calculated one from the Alexandria database"}, "ground_state": {"method": "r²SCAN+rVV10", "program": "dft", "energy_above_hull_meV_per_atom": 126, "magnetic_order": "none"}, "notes_on_the_results": {"notes": ["A polar vibration is so soft that the coupling depends on small errors in the forces. The lowest polar one lies at 37 cm⁻¹, and its kinetic energy is 57% Au and 42% Bi. Adding (2.5 meV)² to the square of each vibration's energy changes the coupling by more than our limit of 8%.", "ε∞ is 9.52 and ε₀ is 29.7, and 1/ε∞ − 1/ε₀, as a mean over directions, is 0.0675. The longitudinal polar modes that screen most lie between 6 and 28 meV. One mean stands for them only roughly. Of all this, only ε∞ counts as a value.", "Electrons, at Γ: the conductivity mass is 0.22, and α uses ⟨√m⟩² = 0.27. Summed over the polar modes, α is 1.08, and with a mean phonon of 14 meV the length √(ħ/2mω) is 32.4 Å. The polaron is bound by 14.9 meV, and its mass is 0.29. With the band's anisotropy, the coupling is taken to add to the polaron's mass as α = 1.41 would in a round band. By direction and band, the masses run from about 0.16 to 1.3 or more, so one mass stands for them only roughly. None of these numbers for the electrons counts as a value, since they rest on that soft vibration.", "Holes, at a point near k = (0.27, 0.27, 1.5): the conductivity mass is 0.59, and α uses ⟨√m⟩² = 0.87. Summed over the polar modes, α is 2.15, and with a mean phonon of 14 meV the length √(ħ/2mω) is 17.7 Å. The polaron is bound by 31.1 meV, and its mass is 1.1. With the band's anisotropy, the coupling is taken to add to the polaron's mass as α = 3.03 would in a round band. By direction and band, the masses run from about 0.23 to 2.4 or more, so one mass stands for them only roughly. None of these numbers for the holes counts as a value, since they rest on that soft vibration.", "The stiffness against its softest strain is too small, or too uncertain, to tell whether the structure is mechanically stable.", "With so narrow a calculated gap, ε∞ and a light band's mass can be far off, and the polarons' values with them."]}, "run_times": {"this_property": ["r²SCAN+rVV10 finite-difference Γ-point phonons with their ground state (4 atoms, 196 k-points): 25 s on 16 vCPUs (Intel Xeon).", "r²SCAN DFPT permittivity and Born charges with their ground state (4 atoms, 196 k-points, further k-points of its own for the field's response): 42 s on 4 vCPUs (AMD EPYC).", "r²SCAN+rVV10 single point with band energies, 6 runs (4 atoms, 242 k-points): from 9 s (bands at 4 k-points) to 28 s (bands at 197 k-points) on 4 vCPUs (Intel Xeon), summing to 85 s.", "Together these used 15 vCPU-minutes."]}}